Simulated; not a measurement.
{"film": "amorphous Ga₂O₃", "defect": "one F in place of an O", "series": "F atoms in place of O in amorphous Ga₂O₃, from site to site", "method": "Plane-wave PAW DFT in our DFT code, at the one k-point (¼, ¼, ¼) and at the film's own fixed lattice. r²SCAN found the structures, with the middle of a smooth cutoff at 330 eV in the searches and then at 540 eV. HSE06, DD-PBE0 and HISS are single points at those structures, at 510 eV. DD-PBE0 has 1/ε∞ = 0.307 of exact exchange, by the film's calculated ε∞, and HISS is a double range-separated hybrid. An even number of electrons was relaxed without spin, and then tested for a lower magnetic state in r²SCAN, but not in the hybrids. \"HSE06, relaxed\" is no single point, but has each structure converged again in HSE06. At each charge DFT relaxed starting structures about the site. Where a first round of those gave a form of the wanted sort, with an even number of electrons, a learned potential proposed more. The lowest form of that sort was taken, which needn't be the lowest in the cell. Where hops were searched, it then settled, step by step, into any lower minimum that it reaches with its charge kept, either over less than 0.2 eV or, if that minimum is no hop away, by a way no higher than its lowest hop. The film wasn't annealed about it. At +1 it's the ion F⁻ at the chosen O's site, or within 2.5 Å of it. At −1, r²SCAN searched for a form that traps two further electrons on metals, of which one lies within 4.2 Å of that site or of the ion. Where there is none, or the level (+1/−1) lies over the conduction edge, it's a shallow donor as far as this search shows, and any such trap is at most metastable. Its starts had the ion at or beside its site, so that form and level are for an ion that has had no time to diffuse away. Parting into a neutral vacancy and a distant ion is often lower, and is estimated apart, where both were calculated. That adds the vacancy's formation energy to that of the added ion that is its cell's lowest in r²SCAN, with no interaction or barrier. Charge 0 wasn't searched, since all three traps of one electron that we tested gave it to the band in a larger cell. A formation energy has the Fermi level at the same method's conduction edge, counts F from ½F₂ and O from ½O₂ at rest, and has Kumagai and Oba's correction for a charge's images. A level (q/q′) is the Fermi level at which those charges' lowest forms tie. Unless they say otherwise, levels are counted from the same method's conduction edge in the perfect cell, with its atoms at rest, so a positive one is in the band. The valence edge is that cell's highest filled level, and a level under it means that the holes would rather be in the band. Two charges' forms may lie at different places, and what is calculated from both then includes the energy of that move. The edges are from a 2×2×2 mesh through Γ. Electrons that spread over more than a quarter of the atoms are the band's, and give no value. Atoms' charges and spins, lengths and harmonic wavenumbers are r²SCAN's, the last with all but the defect's own atoms held. A free energy adds the ideal gases, those atoms' modes and an O₂'s spin states, less the chosen O's three modes for each O of the film that those atoms include or replace, and no other change in the film's vibrations or edges. To see whether the glass itself had relaxed, each of r²SCAN's forms was undone and relaxed, which can miss a gain. A form one hop away wasn't, and may include one. It's the end of a hop that was recorded, and others may end lower. In, Ga and Zn count as bonded to O, F or N within 2.65, 2.35 and 2.5 Å, and to Cl within 0.35 more. Two anions are bonded within 2.1 Å, or 2.3 with Cl. A metal's count of O leaves out an added O₂. Its bond to O is broken or made if it passes that length by 0.15 Å on both sides. Coordinates are in Å from the middle of the defect's anions, or from the O that has most of a lone hole, as are a form's distances to the chosen site and to other forms. The film's change leaves out any atom that is added or taken out, with its bonds.", "film's_making": "The film is modelled by 8 cubic, periodic and stoichiometric cells of 180 atoms, with no surface and no hydrogen of their own. A learned potential cooled each from a melt, at 10 K/ps from 1,900 to 700 K, at no pressure. r²SCAN relaxed the cells to zero pressure, though a cube keeps a shear stress of about 1 GPa, and aged them: it put a vacancy (neutral, and +2) or a proton at each O, or a hydride beside each metal atom, relaxed, undid that and relaxed again, and kept any form that was over 0.04 eV lower with no O–O or metal–metal bond. A wider search can still find lower ones. A sputtered or ALD film isn't made so, and its structure may differ.", "known_errors": "At 30 sites of ten such defects in three compositions, r²SCAN's search was repeated with up to twice the starts and other random shakes. Of their 55 forms, 51 kept their energy within 0.05 eV. The other four differed by 0.3 to 0.5 eV (20 to 35% of r²SCAN's mean gap), two each way, so a search can miss a lower form. The two that fell were among the five traps beside F or Cl, so the level (+1/−1) may well be too high, there by 0.15 eV. In cells four times as large, relaxed again in r²SCAN at the lower cutoff and with no new search, 55 formation energies moved by 0.13 eV, and 39 levels by 0.12 (root mean squares; both about 9% of that gap). Those of charged added O, of two holes and of two trapped electrons moved by up to 0.5. At the same structures, 16 r²SCAN levels differed in VASP by 0.04 eV, and 47 formation energies by 0.08 (root mean squares; 3 and 6% of that gap). From each method's conduction edge, 27 two-electron levels of added O, and of N, F or Cl in an O's place, lay on average 0.60 eV higher in r²SCAN than in the RPA with G₀W₀'s edge, and 0.42 higher in HSE06 (20 and 14% of G₀W₀'s gap). DD-PBE0's and HISS's differed from the RPA's by 2 and 4% of it (root mean squares).", "lab_check": "No energy or level of this defect in an amorphous film was compared with a measurement, so those and their trends with composition are unchecked. In crystals, the enthalpies of making ZnF₂ and GaF₃ from their metals' oxides and F₂, with O₂ given off, were compared with measured ones, at 298 K and with r²SCAN's harmonic modes. HSE06's were 2.5% off (0.05 eV for each F; a root mean square), within our bar of 0.2 eV, r²SCAN's and DD-PBE0's 3%, and HISS's 6%. In crystalline In₂O₃ and ZnO, r²SCAN's search found no form that traps further electrons. That agrees with measured films of In₂O₃ and (Mg,Zn)O, in which F is a shallow donor, though most of their F gives no carrier. HSE06's gap of amorphous InGaZnO₄ is 21% under measured ones, and DD-PBE0's and HISS's are 8 to 9% over.", "cell": {"atoms": "Ga72 O108", "side_Å": 12.82, "film's_density_g/cm³": 5.26}, "site": "cell 4, site 104 (Ga3), an O that was chosen at random, apart from its cell's others", "that_O_in_the_perfect_film": {"its_metals_(and_how_many_O_each_has)": "Ga at 1.84 Å (4 O), Ga at 1.84 Å (5 O), Ga at 1.91 Å (5 O)", "Bader_charge_e": -1.31, "electron's_potential_energy_over_the_mean_at_O_eV": -0.7, "atoms_within_3.5_Å_of_it_xyz": "O 0.00 0.00 0.00; Ga 1.08 -0.87 -1.21; Ga 0.32 1.81 0.19; Ga -1.23 -1.01 1.05; O -2.74 -0.39 0.06; O 2.23 -0.66 1.54; O 0.72 1.39 2.38; O -0.05 2.38 -1.66; O -0.86 -2.77 0.48; O -1.41 -1.43 -2.24; O 1.05 0.02 -2.85; O -0.27 -1.43 2.69; O 2.16 2.22 0.18; O 0.85 -2.65 -1.43; O 2.93 -0.60 -1.06; O -0.78 3.02 1.00; Ga 1.13 -0.25 3.16; Ga -2.83 -0.18 -1.88; Ga 3.10 0.92 1.19"}, "cell's_gap_eV": {"r²SCAN": 2.46, "HSE06": 3.62, "DD-PBE0": 4.93, "HISS": 4.68, "HSE06, relaxed": 3.64}, "calculated_static_permittivity_in_the_correction": 11.1, "charges": [{"charge": "+1", "starting_structures": "24", "it_is": "a fluoride ion", "its_anions": [{"atom": "F", "its_metals_(and_how_many_O_each_has)": "Ga at 1.83 Å (3 O), Ga at 1.98 Å (4 O)", "Bader_charge_e": -0.77}], "from_the_chosen_site_Å": 0.33, "film's_change": {"furthest_move": "Ga by 2.04 Å", "move_over_0.5_Å": "8 Ga and 11 O", "bonds_broken": "11 Ga–O", "bonds_made": "13 Ga–O"}, "atoms_within_3.5_Å_xyz": "F 0.00 0.00 0.00; Ga 0.27 1.79 -0.21; Ga -1.30 -1.16 0.95; O -2.68 -0.39 -0.04; O -0.60 -2.76 0.24; O 2.39 -0.77 1.33; O -0.40 -1.35 2.56; O -0.12 2.21 -1.93; O 1.22 1.23 2.38; O 2.08 2.20 -0.10; O -0.57 2.89 0.94; O -1.35 -1.55 -2.46; Ga 2.83 1.02 1.17; O 0.93 0.11 -3.16; O 3.04 -0.54 -1.21; Ga 1.29 -0.61 3.01; Ga -2.74 -0.33 -1.97; Ga 1.98 -1.17 -2.52; O 1.17 -2.70 -1.89", "its_own_atoms'_wavenumbers_cm⁻¹": [522, 259, 196], "formation_energy_eV": {"r²SCAN": 0.07, "HSE06": 0.5, "DD-PBE0": 1.14, "HISS": 1.18, "HSE06, relaxed": 0.51}, "of_which_the_images'_correction_in_r²SCAN_eV": 0.09, "to_add_for_a_free_energy_eV": {"against": "1 bar of F₂ and 0.2 bar of O₂"}}, {"charge": "−1", "starting_structures": "45, of which 12 shared their charge with a band, or had no bond to hold it and 2 trapped their charge on other atoms", "it_is": "a fluoride ion, with two electrons trapped near it", "its_anions": [{"atom": "F", "its_metals_(and_how_many_O_each_has)": "Ga at 1.80 Å (4 O), Ga at 2.12 Å (3 O)", "Bader_charge_e": -0.78}], "trapped_electrons": {"of_the_highest_filled_level": "Ga with 3 O has 24% (and gains 0.75 e), Ga with 3 O has 17% (and gains 0.43 e)", "closest_of_those_metals": "Ga–Ga at 2.53 Å, against 3.11 in the perfect film"}, "from_the_chosen_site_Å": 1.81, "film's_change": {"furthest_move": "O by 0.42 Å", "bonds_made": "1 Ga–O"}, "atoms_within_3.5_Å_xyz": "F 0.00 0.00 0.00; Ga -0.19 -1.79 0.07; Ga 1.52 0.87 -1.19; O 0.73 2.30 -0.25; O -1.77 -1.47 -1.14; Ga 0.91 1.98 1.59; O 2.21 0.69 1.42; O -0.65 1.24 2.38; O 0.92 -2.19 1.64; O -1.67 -2.31 1.12; Ga -2.93 -0.84 0.36; O -1.92 0.85 -2.47; Ga 2.33 -1.02 2.10; Ga 2.24 -1.35 -2.17; O 0.42 -3.38 -0.64", "its_own_atoms'_wavenumbers_cm⁻¹": [559, 223, 196], "trapped_electrons'_Kohn–Sham_level_from_the_conduction_edge_eV": {"r²SCAN": -1.64, "HSE06": -2.43, "DD-PBE0": -3.59, "HISS": -3.15, "HSE06, relaxed": -2.43}, "formation_energy_eV": {"r²SCAN": 0.63, "HSE06": 0.41, "DD-PBE0": -0.09, "HISS": 0.2, "HSE06, relaxed": 0.39}, "of_which_the_images'_correction_in_r²SCAN_eV": 0.11, "to_add_for_a_free_energy_eV": {"against": "1 bar of F₂ and 0.2 bar of O₂"}}], "between_the_charges'_forms_in_r²SCAN_Å": {"+1 and −1": 1.5}, "levels_from_the_conduction_edge_eV": {"(+1/−1)": {"r²SCAN": 0.28, "HSE06": -0.04, "DD-PBE0": -0.61, "HISS": -0.49, "HSE06, relaxed": -0.06}}, "stablest_of_these_charges_at_the_conduction_edge,_before_any_hop": {"r²SCAN": "+1", "HSE06": "−1", "DD-PBE0": "−1", "HISS": "−1", "HSE06, relaxed": "−1"}, "those_methods_agree_on_it": false, "notes": ["At charge +1, this is the form into which it settled while its hops were searched, 0.80 eV under the first search's lowest in r²SCAN. ", "At charge −1 the ion lies 1.8 Å from its site, so that form may be better seen as an added ion near a neutral vacancy.", "At charge +1, the film doesn't go back once the defect is undone, but in r²SCAN stays 0.12 eV over where it began.", "In r²SCAN it's a shallow donor here, unless the ion can leave its site behind, and this form at −1 is at most metastable."], "note_on_the_runs": "A run of rough relaxations has up to four, with the time of all and the steps of the longest.", "run_times": ["rough r²SCAN relaxations of a search, in our DFT code, 30 runs (180 atoms): 76 to 3,965 s each on 4 vCPUs (AMD EPYC, Intel Xeon).", "relaxations with a learned potential, and not DFT (180 atoms): 6 s on one shared H100.", "r²SCAN relaxation and single point, in our DFT code, 4 runs (180 atoms): 170 to 336 s each on 8 vCPUs (AMD EPYC, AMD EPYC 9755, Intel Xeon).", "single points in HSE06, DD-PBE0, HISS, with the search for lower states, in our DFT code, 3 runs (180 atoms): 42 to 54 s each on one H100.", "HSE06 relaxation and single point, in our DFT code, 3 runs (180 atoms): 23 to 29 s each on one H100.", "r²SCAN force constants by finite differences, in our DFT code, 4 runs (180 atoms): 182 to 356 s each on 8 vCPUs (AMD EPYC, AMD EPYC 9755).", "the molecule F₂ in each method, with its modes, in our DFT code (2 atoms): 117 s on 8 vCPUs (AMD EPYC).", "the molecule O₂ in each method, in our DFT code (2 atoms): 46 s on one H200.", "rough r²SCAN relaxations of a search, in our DFT code (180 atoms): 8 s on one H200.", "r²SCAN relaxation and single point, in our DFT code (180 atoms): 11 s on one H200.", "single points in HSE06, DD-PBE0, HISS, with the search for lower states, in our DFT code (180 atoms): 58 s on one H200.", "HSE06 relaxation and single point, in our DFT code (180 atoms): 18 s on one H200.", "single points in r²SCAN, HSE06, DD-PBE0, HISS, with the search for lower states, in our DFT code (180 atoms): 122 s on one H200.", "single points in HSE06, with the search for lower states, in our DFT code (180 atoms): 39 s on one H200."]}